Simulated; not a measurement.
{"formula": "TiVBr6", "space_group": "P-31m", "property": "orbital make-up of the electronic states", "method": {"name": "r²SCAN+U+rVV10 (U = 1.4 eV on Ti and 1 eV on V), with Löwdin's projections of the states", "program": "our DFT code", "known_error": "In our tests on eleven compounds of Cr to Ni, VASP's U, which acts on other orbitals than our DFT code's, gave the d states 1 to 9 points more of the valence edge, in one made the lowest empty state another band's, and moved the d states' centre up by up to 0.4 eV and the anion's p down by up to 0.6 in the five where those were compared, while another choice of orbitals often changes a share by 10 to 60% of itself."}, "notes": ["Our DFT code projects the states on free atoms' orbitals, made orthogonal by Löwdin's method, and our own script averages over energy, so counts and shares are approximate.", "A shell's centre is the mean energy of the middle 80% of its filled states, over all its element's atoms, and its marks are the means around their 10% and 90% points. Its count includes its share of the bonds, so a formally empty shell has one too.", "Energies are from the valence-band top, and states are counted down to −17 eV. A shell may have gaps between its marks, so its centre is a mean and needn't be a level. Weight in a distant band can pull a mark far out, and the centre too.", "The U lowers the filled states of the shell that it acts on and raises the empty ones, so these figures depend on its size.", "The shares of the highest filled and the lowest empty state are means over any states that are degenerate with them. Those within 0.3 eV can differ, since a flatter band nearby can outweigh that state.", "The rest of the states lies in shells that aren't named, such as most elements' outer s, or in no orbital, as between the atoms. Most metals' empty p shells aren't projected on, so their neighbours' counts and shares take in part of that weight.", "These states are calculated without spin–orbit coupling, which would split Br 4p.", "The remaining notes are on the crystal's structure and ground state.", "In our tests on five chlorides and bromides, the gap in r²SCAN with a U was up to 1.5 eV too narrow.", "r²SCAN+U+rVV10 can choose the wrong magnetic order, or give one to a crystal that really has none."], "caution": "The crystal's structure or ground state is in some doubt; see the notes after the results.", "structure": {"cell": {"a": 6.516, "c": 6.189}, "sites": [["Ti", "1a", 0, 0, 0], ["V", "1b", 0, 0, 0.5], ["Br", "6k", 0.3127, 0, 0.2418]], "relaxed_in": "r²SCAN+U+rVV10 (U = 1.4 eV on Ti and 1 eV on V)", "starting_structure": "a calculated one from the Open Quantum Materials Database"}, "values": {"filled_shells": {"Ti 3d": {"electrons_per_atom": 2.5, "centre_eV": null, "lower_mark_eV": null, "upper_mark_eV": -0.9}, "V 3d": {"electrons_per_atom": 3.7, "centre_eV": -1.06, "lower_mark_eV": -3.8, "upper_mark_eV": 0.0}, "Br 4p": {"electrons_per_atom": 5.3, "centre_eV": -2.69, "lower_mark_eV": -4.2, "upper_mark_eV": -1.2}}, "shares_within_0.3_eV_of_the_valence_band_top_percent": {"V 3d": 71, "Br 4p": 20, "Ti 3d": 8, "the rest": 1}, "shares_within_0.3_eV_of_the_conduction_band_bottom_percent": {"Ti 3d": 77, "Br 4p": 17, "V 3d": 5, "the rest": 1}, "shares_of_the_highest_filled_state_percent": {"V 3d": 62, "Br 4p": 26, "Ti 3d": 11, "the rest": 1}, "shares_of_the_lowest_empty_state_percent": {"Ti 3d": 78, "Br 4p": 16, "V 3d": 4, "the rest": 2}}, "ground_state": {"method": "r²SCAN+U+rVV10", "program": "our DFT code", "energy_above_hull_meV_per_atom": 20, "magnetic_order": "antiferromagnetic"}, "notes_on_the_results": {"notes": ["Part of Ti 3d lies far down, among the s bands, which pull its lower mark down to −7.2 eV, and can pull its centre too, which comes out at −3.22 eV, so neither is given as a value.", "The remaining notes are on the crystal's structure and ground state.", "The electrons with a U may settle in several states, and this is the lowest that a search found in this cell."]}, "run_times": {"this_property": ["Our DFT code, r²SCAN+U+rVV10 single point with density of states (16 atoms, 80 k-points, 490-point k-mesh for the density of states, spin-polarised): 1.8 min on 16 vCPUs (Intel Xeon)."]}}